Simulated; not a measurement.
{"fragment": "HBr", "formula": "HBr", "face": "tetragonal MoSi₂(110)", "about": "Part of a network of reactions for the thermal atomic layer deposition of MoSi2 on itself. The slab was cut from the crystal at rev-vdW-DF2's lattice (a = 3.215, c = 7.867 Å), and is 6.8 Å thick, with its lowest 50% of atoms held and Mo and Si outermost. In rev-vdW-DF2 its surface energy is 8% above that of the lowest face that was tried, (112), at chemical potentials midway between those of the film's equilibria with its two neighbouring solids. In rev-vdW-DF2's tests of this slab with Cl, CO and an adatom, a finer k-mesh than the energies' moved an energy of adsorption by up to 0.005 eV (0.2%), a wider cell (where the site was the same) by 0.007 eV (0.3%), and more held layers by 0.04 eV (2.1%), where the percentages are of those energies' mean size. The film is taken to be this form of the crystal, though it may grow in another, or be amorphous.", "method": "Plane-wave PAW DFT. rev-vdW-DF2 made the structures and vibrations, from starts that learned potentials proposed, and r²SCAN+rVV10, optB88-vdW and RPBE are single points on those structures. optB88-vdW is close kin to rev-vdW-DF2, so their agreement shows little, and RPBE has no dispersion, so it binds large fragments too weakly. A star marks what is adsorbed. Each fragment is alone in its cell on a clean face, where a film that grows is crowded and rough. Energies are electronic, with no zero-point energy unless they say so. The slab is Mo28Si56, with its lowest 42 atoms held, in a cell of 1.25 nm² by 22.5 Å, with a dipole correction. Its k-mesh is 2×2 shifted for structures and 3×3 for energies, which are extrapolated from a Gaussian smearing of 0.2 eV. Each energy had a search for lower electronic states. rev-vdW-DF2's also tested for a magnet, and the other methods have spin only where it found one. Free molecules and solids were relaxed in rev-vdW-DF2 too, in cells and meshes of their own, and each method has one cutoff for them and the slab. Atoms count as bonded within 1.22 times the sum of their covalent radii plus 0.1 Å, and hollows of different stacking aren't told apart. Wavenumbers are with the slab held still, so by the reduced mass the stretch of a bond to one of its atoms is too low, by up to about half where that atom is much the lighter.", "search": "The learned potential PET-MAD relaxed 32 starts, which were made by docking it at random sites. It then tried 16 changes to the lowest. Another learned potential relaxed 48 more starts. DFT relaxed 3 of the proposed structures.", "known_errors": ["Against 9 binding energies of H, O and small molecules on Ru, Rh and Ir, derived from measurements, the mean absolute error was 0.33 eV (29% of the mean size) in rev-vdW-DF2, 0.49 (43%) in r²SCAN+rVV10, 0.33 (29%) in optB88-vdW and 0.29 (25%) in RPBE. In rev-vdW-DF2, all of them were too strong. RPBE's error is mostly that of NH₃ and two alkanes, which it binds too weakly or not at all. In rev-vdW-DF2, 7 differences between them of over 0.2 eV (0.61 on average) were 25% off, and 100% had the right sign. So rev-vdW-DF2 missed our pass mark (0.2 eV and 25%, with differences under 50% off and 85% right in sign). Trends between faces are barely tested. No measured case had a halogen, a precursor or a large ligand, or was on Mo or a compound.", "A random 75 early fragments were searched again, about three times as hard and from another seed. In rev-vdW-DF2 that found a state over 0.1 eV lower (3% of a mean formation energy) in 6 of them, by at most 0.8 eV. The larger ones among them had had about 50 to 65 starts on PET-MAD, where later ones have 112."], "first_starts_that_became_something_else_on_PET-MAD": {"Br* + H*": 17}, "adsorption_energy_eV": {"reaction": "HBr(g) → HBr*", "rev-vdW-DF2": -0.61, "r²SCAN+rVV10": -0.63, "optB88-vdW": -0.61, "RPBE": -0.11, "range": "0.52 eV, 106% of their mean size (0.02 eV without RPBE)", "signs": "agree"}, "desorption": {"about": "Whole, by detailed balance with an ideal gas, assuming that every collision sticks with no barrier, on 15 sites a nm². It may react sooner. The adsorbate's atoms vibrate harmonically on a rigid slab, with imaginary modes and those under 50 cm⁻¹ raised to that, which understates the entropy of what is loosely bound.", "°C": [200, 300, 400], "rev-vdW-DF2_zero_point_change_on_adsorbing_eV": 0.03, "free_energy_of_adsorption_at_10_Pa_eV": {"rev-vdW-DF2": [0.44, 0.64, 0.85], "r²SCAN+rVV10": [0.41, 0.62, 0.83], "optB88-vdW": [0.43, 0.64, 0.85]}, "log10_rate_constant_per_s": {"rev-vdW-DF2": [8.6, 9.6, 10.2], "r²SCAN+rVV10": [8.3, 9.4, 10.1], "optB88-vdW": [8.6, 9.6, 10.2], "range": [0.3, 0.2, 0.1]}, "unbound_at_this_structure_or_too_weakly_bound_for_a_rate_in": ["RPBE"]}, "in_rev-vdW-DF2": {"bonded": "Br to 1 Mo", "bonds_to_the_slab_Å": {"Br1–Mo(s)": [2.76]}, "own_bonds_Å": {"Br1–H2": 1.46}, "bader_charge_e": 0.0, "bader_charges_e": {"Br1": -0.12, "H2": 0.12}, "work_function_eV": {"clean": 4.45, "with_it": 4.14}, "d_band_centre_of_the_bonded_atoms_when_clean_eV": -0.11, "largest_move_of_a_slab_atom_Å": 0.03, "wavenumbers_cm-1": "40 41 102 177 425 2261", "structure_Å": "Br1 0.00 0.00 2.68; H2 0.32 1.37 3.08; Mo(s) 0.02 0.10 -0.08"}, "run_times": ["a search for a fragment's poses with the learned potential PET-MAD (86 atoms): 183 s on 16 vCPUs (Intel Xeon).", "relaxations with a learned potential, and not DFT (86 atoms): 6 s on one shared H100.", "rev-vdW-DF2 relaxation of a slab, 4 runs (84 to 86 atoms): 23 to 267 s each on 16 vCPUs (AMD EPYC, Intel Xeon).", "rev-vdW-DF2 single point on a slab, with a search for lower electronic states, 3 runs (84 to 86 atoms): 35 to 324 s each on 16 vCPUs (AMD EPYC, Intel Xeon).", "r²SCAN+rVV10 single point on a slab, with a search for lower electronic states, 2 runs (84 to 86 atoms): 133 to 251 s each on 16 vCPUs (AMD EPYC, Intel Xeon).", "optB88-vdW single point on a slab, with a search for lower electronic states, 2 runs (84 to 86 atoms): 63 to 84 s each on 16 vCPUs (Intel Xeon).", "RPBE single point on a slab, with a search for lower electronic states, 2 runs (84 to 86 atoms): 24 to 101 s each on 16 vCPUs (AMD EPYC, Intel Xeon).", "rev-vdW-DF2 force constants of an adsorbate by finite differences in the DFT code (86 atoms): 231 s on 16 vCPUs (Intel Xeon)."]}